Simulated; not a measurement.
{"material": "Sr on AlAs(001)", "family": "semiconductors under one contact", "design": {"semiconductor": "AlAs", "face": "(001)", "contact": "Sr"}, "name": "Sr on AlAs(001)", "semiconductor": "AlAs", "semiconductor_face": "(001)", "contact": "Sr", "contact_structure": "fcc", "contact_space_group": "Fm-3m", "spin": "none, so any magnetic order is left out", "terminating_element": null, "segregated_element": null, "method": "Periodic cells of alternating semiconductor and contact, each with two interfaces and its own orientation of the contact, which takes the strain. The learned potential PET-MAD chose each cell's endings and arrangement. Our DFT code then relaxed all but the semiconductor's middle in r²SCAN (PAW, 480 eV). The potential searched cell 2 twice, on slabs with 6 and with 12 Å of the contact, and the first structure was kept unless the second was over 0.02 J/m² lower by that potential. A barrier joins r²SCAN's Fermi level to the bulk's HSE06 band edges through the electrostatic potential in that middle, with spin–orbit coupling in the valence edge. It and the interface energy are means of the cell's two interfaces. The interface energy is against the bulk semiconductor and the strained contact, whose strain energy is the learned potential's, at the chemical potentials given, which are in the middle of any range that is left free, and against the pure element for any added atoms. That with no reservoir has each cell at the potentials that favour it least, of those that the two crystals allow. A relaxation has settled once its forces are under 0.12 eV/Å and the next step promises under 0.03 eV, or once they are under 0.35 eV/Å and two steps have gained under 0.03 eV.", "check_against_measurements": {"summary": "The calculated electron barriers were compared with 84 published values, for cleanly laid metals and a few silicides on 16 semiconductors, and their difference between two semiconductors under one contact was 0.42 eV off (root mean square), or 0.38 eV without two partly finished cases. Diamond, SiC, GaN and ZnO were then set aside, as their barriers had been 0.6 to 1.2 eV off in separate checks of changing the contact, and on the other eleven it was 0.30 eV off, against 0.58 eV for predicting none, with barriers that were 0.16 eV too low on average, and nearly 0.4 eV on ZnS, ZnTe and CdTe. The difference between two contacts on one III–V crystal was worse than predicting none, and so was that between two nitrides or other such compounds on Si or Ge. On Ge, counting a later comparison, six of the seven contacts that were calculated under 0.35 eV measure 0.49 to 0.60. The ordered alloys, InAs, GaSb, AlSb, AlP, BP, BAs, BeTe, CdSe, the polar faces of CdS, compound contacts on any of these but Si and Ge, hole barriers, interface energies and the effect of changing the face are unchecked.", "properties": {"electron barrier": {"bar": "missed, with an error in a change of 0.42 eV, against a bar of 0.40 and 1.50 for predicting no change, once two partly finished cases are counted", "least_change_taken_as_resolved": "0.45 eV"}}, "failed": {"a barrier's change between two contacts on one III–V crystal": "an error in a change of 0.22 eV, against a bar of 0.40 and 0.17 for predicting no change", "a barrier's change between two nitrides or other such compounds on Si or Ge": "an error in a change of 0.36 eV, against a bar of 0.40 and 0.26 for predicting no change"}}, "notes": ["arsenic's chemical potential is against its layers as r²SCAN relaxed them, which lie much further apart than in grey arsenic", "every interface is clean and at 0 K; the search lets the outer 3 to 4 Å of each crystal mix, which for a reactive metal can take up most or all of the contact, as that may be only 11 Å thick", "the search is short and can miss the lowest arrangement, and the barriers have no image lowering or band bending", "the k-mesh is shifted to leave out the zone's centre, so states at a band's very edge aren't sampled; a negative barrier means that the Fermi level lies in the band, and its size is rough", "VASP supplied the band edges' small steps from the k-mesh to the true extrema, and the spin–orbit shift"], "caution": "Some of these results are doubtful; see the notes after them.", "electron_barrier_eV": 0.53, "hole_barrier_eV": 1.46, "hse06_band_gap_eV": 1.99, "interface_energy_J_per_m2": -1.9, "interface_energy_with_no_reservoir_J_per_m2": -1.4, "values_are": "means over the cells", "cells_without_a_result": 0, "barrier_standard_error_eV": 0.15, "barrier_standard_error_is": "from the difference between a cell's two interfaces", "chemical_potentials_against_the_elements_eV": {"Al": -0.63, "As": -0.63, "Sr": 0.0}, "cells": [{"contact_face": "(110)", "contact_strains_percent": [-1.3, -7.0], "area_angstrom2": 96.7, "formula": "Al48As58Sr24", "electron_barrier_eV": 0.41, "hole_barrier_eV": 1.58, "interface_energy_J_per_m2": -1.96, "k_mesh": [4, 2, 1], "largest_force_eV_per_angstrom": 0.074, "relaxation_settled": true, "thickest_mixed_layer_angstrom": 3.2, "contact_atoms": 24, "contact_atoms_over_3.6_angstrom_from_the_semiconductors": 1, "structure_from_the_learned_potential": {"lattice_angstrom": [[8.028, 0.0, 0.0], [0.0, 12.041, 0.0], [5.936, -2.068, 35.406]], "species": ["As", "As", "Sr", "Sr", "Sr", "Sr", "Sr", "Sr", "As", "As", "As", "As", "As", "As", "Al", "Al", "Al", "Al", "Al", "Al", "As", "As", "As", "As", "As", "As", "Al", "Al", "Al", "Al", "Al", "Al", "As", "As", "As", "As", "As", "As", "Al", "Al", "Al", "Al", "Al", "Al", "As", "As", "As", "As", "As", "As", "Al", "Al", "Al", "Al", "Al", "Al", "As", "As", "As", "As", "As", "As", "Al", "Al", "Al", "Al", "Al", "Al", "As", "As", "As", "As", "As", "As", "Al", "Al", "Al", "Al", "Al", "Al", "As", "As", "As", "As", "As", "As", "Al", "Al", "Al", "Al", "Al", "Al", "As", "As", "As", "As", "As", "As", "Al", "Al", "Al", "Al", "Al", "Al", "As", "As", "As", "As", "As", "As", "Sr", "Sr", "Sr", "Sr", "Sr", "Sr", "As", "As", "Sr", "Sr", "Sr", "Sr", "Sr", "Sr", "Sr", "Sr", "Sr", "Sr", "Sr", "Sr"], "cartesian_positions_angstrom": [[1.955, 4.018, -16.004], [2.294, 11.83, -15.671], [6.016, 4.027, -12.564], [1.978, 4.035, -12.746], [1.993, 8.115, -12.617], [6.03, 8.085, -12.657], [2.028, 11.955, -12.63], [6.018, 11.955, -12.63], [8.031, 6.043, -11.538], [3.99, 6.044, -11.562], [8.036, 1.984, -11.566], [4.004, 1.996, -11.576], [8.028, 10.035, -11.396], [4.024, 10.019, -11.395], [2.008, 6.02, -9.972], [6.009, 6.051, -9.96], [2.007, 2.006, -9.992], [6.018, 1.985, -9.973], [2.016, 10.033, -9.865], [6.018, 10.025, -9.87], [2.008, 4.007, -8.568], [6.018, 4.013, -8.579], [2.012, 0.031, -8.524], [6.022, 0.016, -8.516], [2.006, 7.999, -8.513], [6.02, 8.01, -8.498], [4.013, 4.01, -7.121], [-0.0, 4.013, -7.124], [8.034, 0.016, -7.088], [4.012, 0.014, -7.086], [4.007, 8.016, -7.08], [8.033, 8.014, -7.081], [4.013, 2.017, -5.686], [4.013, 6.006, -5.688], [4.012, 10.036, -5.689], [8.027, 2.021, -5.688], [8.028, 6.005, -5.687], [8.029, 10.036, -5.692], [6.021, 10.034, -4.257], [6.021, 2.007, -4.257], [6.021, 6.021, -4.257], [2.007, 10.034, -4.257], [2.007, 2.007, -4.257], [2.007, 6.021, -4.257], [6.021, 0.0, -2.838], [6.021, 4.014, -2.838], [6.021, 8.028, -2.838], [2.007, 12.041, -2.838], [2.007, 4.014, -2.838], [2.007, 8.028, -2.838], [0.0, 8.028, -1.419], [0.0, 0.0, -1.419], [0.0, 4.014, -1.419], [4.014, 8.028, -1.419], [4.014, 0.0, -1.419], [4.014, 4.014, -1.419], [0.0, 10.034, 0.0], [0.0, 2.007, 0.0], [0.0, 6.021, 0.0], [4.014, 10.034, 0.0], [4.014, 2.007, 0.0], [4.014, 6.021, 0.0], [2.007, 6.021, 1.419], [2.007, 10.034, 1.419], [2.007, 2.007, 1.419], [6.021, 6.021, 1.419], [6.021, 10.034, 1.419], [6.021, 2.007, 1.419], [2.007, 8.028, 2.838], [2.007, 0.0, 2.838], [2.007, 4.014, 2.838], [6.021, 8.028, 2.838], [6.021, 0.0, 2.838], [6.021, 4.014, 2.838], [4.014, 4.014, 4.257], [4.014, 8.028, 4.257], [4.014, 0.0, 4.257], [8.028, 4.014, 4.257], [8.028, 8.028, 4.257], [8.028, 0.0, 4.257], [4.012, 6.025, 5.683], [4.013, 10.027, 5.683], [4.012, 2.006, 5.687], [8.03, 6.025, 5.691], [8.03, 10.027, 5.691], [8.028, 2.006, 5.69], [2.012, 10.015, 7.099], [2.008, 2.006, 7.1], [2.013, 6.041, 7.099], [6.018, 2.006, 7.097], [6.016, 10.023, 7.091], [6.016, 6.035, 7.09], [2.01, 4.032, 8.52], [2.022, 8.027, 8.573], [6.015, 4.028, 8.518], [6.021, 8.026, 8.546], [2.015, 12.024, 8.515], [6.009, 12.029, 8.514], [-0.002, 4.035, 9.911], [-0.006, 8.032, 9.965], [4.013, 4.026, 9.929], [4.038, 8.028, 9.994], [8.027, 12.019, 9.897], [4.012, 12.026, 9.932], [-0.008, 6.016, 11.543], [4.024, 6.011, 11.561], [8.029, 1.999, 11.403], [8.018, 10.045, 11.496], [4.002, 1.992, 11.446], [4.027, 10.056, 11.561], [6.016, 3.945, 12.604], [6.051, 8.046, 12.779], [1.99, 3.95, 12.614], [2.01, 8.052, 12.672], [6.045, 0.053, 12.634], [1.968, 0.033, 12.663], [6.16, 8.043, 15.961], [2.175, 8.088, 15.721], [8.211, 5.877, 15.877], [8.215, 10.171, 16.422], [4.161, 5.841, 15.875], [4.201, 10.259, 15.878], [7.065, 2.062, 16.39], [6.347, 7.623, 19.052], [3.026, 2.024, 16.424], [2.499, 8.069, 18.889], [5.917, 11.726, 19.565], [5.579, 3.843, 19.526], [10.113, 12.044, 19.73], [9.708, 4.252, 19.558]]}, "structure_relaxed_in_r2scan": {"lattice_angstrom": [[8.028, 0.0, 0.0], [0.0, 12.041, 0.0], [5.904, -2.058, 35.645]], "species": ["As", "As", "Sr", "Sr", "Sr", "Sr", "Sr", "Sr", "As", "As", "As", "As", "As", "As", "Al", "Al", "Al", "Al", "Al", "Al", "As", "As", "As", "As", "As", "As", "Al", "Al", "Al", "Al", "Al", "Al", "As", "As", "As", "As", "As", "As", "Al", "Al", "Al", "Al", "Al", "Al", "As", "As", "As", "As", "As", "As", "Al", "Al", "Al", "Al", "Al", "Al", "As", "As", "As", "As", "As", "As", "Al", "Al", "Al", "Al", "Al", "Al", "As", "As", "As", "As", "As", "As", "Al", "Al", "Al", "Al", "Al", "Al", "As", "As", "As", "As", "As", "As", "Al", "Al", "Al", "Al", "Al", "Al", "As", "As", "As", "As", "As", "As", "Al", "Al", "Al", "Al", "Al", "Al", "As", "As", "As", "As", "As", "As", "Sr", "Sr", "Sr", "Sr", "Sr", "Sr", "As", "As", "Sr", "Sr", "Sr", "Sr", "Sr", "Sr", "Sr", "Sr", "Sr", "Sr", "Sr", "Sr"], "cartesian_positions_angstrom": [[1.928, 4.039, -15.844], [2.228, 11.911, -15.858], [6.014, 4.028, -12.643], [1.998, 4.029, -12.717], [1.999, 8.062, -12.733], [6.028, 8.053, -12.751], [2.03, 11.99, -12.752], [6.025, 11.989, -12.726], [8.032, 6.042, -11.453], [3.996, 6.045, -11.455], [8.039, 1.982, -11.493], [4.007, 1.986, -11.492], [8.038, 10.031, -11.422], [4.018, 10.026, -11.424], [2.005, 6.035, -9.933], [6.014, 6.044, -9.941], [2.007, 1.989, -9.96], [6.023, 1.986, -9.964], [2.011, 10.034, -9.913], [6.026, 10.026, -9.921], [2.006, 4.005, -8.544], [6.02, 4.008, -8.555], [2.01, 0.006, -8.514], [6.022, 0.002, -8.521], [2.006, 8.027, -8.502], [6.021, 8.027, -8.503], [4.013, 4.009, -7.12], [-0.001, 4.01, -7.12], [8.03, 0.005, -7.098], [4.016, 0.005, -7.097], [4.012, 8.024, -7.088], [8.029, 8.025, -7.087], [4.015, 2.012, -5.682], [4.015, 6.01, -5.683], [4.015, 10.037, -5.678], [8.026, 2.012, -5.682], [8.027, 6.01, -5.683], [8.027, 10.038, -5.678], [6.021, 10.034, -4.257], [6.021, 2.007, -4.257], [6.021, 6.021, -4.257], [2.007, 10.034, -4.257], [2.007, 2.007, -4.257], [2.007, 6.021, -4.257], [6.021, 0.0, -2.838], [6.021, 4.014, -2.838], [6.021, 8.028, -2.838], [2.007, 12.041, -2.838], [2.007, 4.014, -2.838], [2.007, 8.028, -2.838], [0.0, 8.028, -1.419], [0.0, 0.0, -1.419], [0.0, 4.014, -1.419], [4.014, 8.028, -1.419], [4.014, 0.0, -1.419], [4.014, 4.014, -1.419], [0.0, 10.034, 0.0], [0.0, 2.007, 0.0], [0.0, 6.021, 0.0], [4.014, 10.034, 0.0], [4.014, 2.007, 0.0], [4.014, 6.021, 0.0], [2.007, 6.021, 1.419], [2.007, 10.034, 1.419], [2.007, 2.007, 1.419], [6.021, 6.021, 1.419], [6.021, 10.034, 1.419], [6.021, 2.007, 1.419], [2.007, 8.028, 2.838], [2.007, 0.0, 2.838], [2.007, 4.014, 2.838], [6.021, 8.028, 2.838], [6.021, 0.0, 2.838], [6.021, 4.014, 2.838], [4.014, 4.014, 4.257], [4.014, 8.028, 4.257], [4.014, 0.0, 4.257], [8.028, 4.014, 4.257], [8.028, 8.028, 4.257], [8.028, 0.0, 4.257], [4.01, 6.024, 5.679], [4.01, 10.029, 5.676], [4.01, 2.008, 5.682], [8.027, 6.025, 5.681], [8.026, 10.03, 5.678], [8.026, 2.007, 5.684], [2.005, 10.02, 7.098], [2.005, 2.006, 7.108], [2.006, 6.034, 7.103], [6.016, 2.005, 7.102], [6.017, 10.023, 7.093], [6.016, 6.033, 7.096], [2.002, 4.028, 8.518], [2.008, 8.028, 8.546], [6.013, 4.027, 8.51], [6.015, 8.028, 8.536], [2.005, 12.024, 8.509], [6.009, 12.026, 8.505], [-0.012, 4.032, 9.92], [-0.008, 8.032, 9.958], [4.011, 4.032, 9.927], [4.018, 8.029, 9.972], [8.018, 12.017, 9.908], [4.008, 12.019, 9.926], [-0.012, 6.019, 11.489], [4.017, 6.021, 11.496], [8.015, 1.994, 11.376], [8.015, 10.046, 11.463], [3.998, 1.993, 11.393], [4.016, 10.047, 11.498], [6.009, 3.937, 12.678], [6.033, 8.045, 12.766], [1.991, 3.957, 12.648], [2.0, 8.048, 12.734], [6.022, 0.061, 12.717], [1.971, 0.037, 12.708], [6.136, 8.039, 15.876], [2.138, 8.049, 15.824], [8.162, 5.867, 15.929], [8.162, 10.156, 16.445], [4.131, 5.84, 15.953], [4.145, 10.224, 15.973], [7.52, 2.046, 16.543], [6.231, 7.712, 19.066], [3.534, 2.035, 16.172], [2.323, 8.008, 19.044], [5.844, 11.799, 19.627], [5.606, 3.9, 19.602], [10.097, 12.098, 19.641], [9.792, 4.154, 19.551]]}}, {"contact_face": "(110)", "contact_strains_percent": [-1.3, -7.0], "area_angstrom2": 96.7, "formula": "Al48As58Sr22", "electron_barrier_eV": 0.34, "hole_barrier_eV": 1.66, "interface_energy_J_per_m2": -1.88, "k_mesh": [6, 2, 1], "largest_force_eV_per_angstrom": 0.06, "relaxation_settled": true, "thickest_mixed_layer_angstrom": 3.3, "contact_atoms": 22, "contact_atoms_over_3.6_angstrom_from_the_semiconductors": 2, "structure_from_the_learned_potential": {"lattice_angstrom": [[4.014, 4.014, 0.0], [-12.041, 12.041, 0.0], [-1.834, 5.832, 35.261]], "species": ["As", "Sr", "As", "Sr", "Sr", "Sr", "Sr", "Sr", "Sr", "As", "As", "As", "As", "As", "As", "Al", "Al", "Al", "Al", "Al", "Al", "As", "As", "As", "As", "As", "As", "Al", "Al", "Al", "Al", "Al", "Al", "As", "As", "As", "As", "As", "As", "Al", "Al", "Al", "Al", "Al", "Al", "As", "As", "As", "As", "As", "As", "Al", "Al", "Al", "Al", "Al", "Al", "As", "As", "As", "As", "As", "As", "Al", "Al", "Al", "Al", "Al", "Al", "As", "As", "As", "As", "As", "As", "Al", "Al", "Al", "Al", "Al", "Al", "As", "As", "As", "As", "As", "As", "Al", "Al", "Al", "Al", "Al", "Al", "As", "As", "As", "As", "As", "As", "Al", "Al", "Al", "Al", "Al", "Al", "As", "As", "As", "As", "As", "As", "Sr", "Sr", "Sr", "Sr", "Sr", "Sr", "As", "Sr", "As", "Sr", "Sr", "Sr", "Sr", "Sr", "Sr", "Sr", "Sr"], "cartesian_positions_angstrom": [[-9.83, 11.844, -15.813], [-0.11, 2.126, -16.379], [1.684, 4.349, -15.73], [-10.031, 12.032, -12.74], [-5.968, 7.987, -12.662], [-5.981, 12.001, -12.735], [-2.035, 8.053, -12.521], [-2.046, 4.045, -12.634], [1.975, 4.039, -12.696], [-8.02, 14.03, -11.571], [-8.008, 10.014, -11.562], [-4.015, 10.05, -11.448], [-0.01, 2.013, -11.53], [-4.016, 6.02, -11.402], [-0.015, 6.026, -11.481], [-10.036, 10.028, -9.997], [-6.033, 10.045, -9.942], [-10.027, 14.037, -9.99], [-2.017, 10.057, -9.871], [-2.008, 6.01, -9.88], [2.025, 6.009, -9.945], [-6.036, 12.058, -8.549], [-10.031, 12.033, -8.574], [2.019, 3.992, -8.556], [-6.034, 8.057, -8.501], [-2.006, 8.028, -8.495], [-1.994, 3.988, -8.513], [-8.039, 12.048, -7.113], [-4.039, 12.055, -7.094], [-12.03, 12.034, -7.118], [0.023, 4.0, -7.1], [-4.021, 8.034, -7.078], [0.011, 8.02, -7.082], [-8.032, 10.046, -5.688], [-8.028, 14.048, -5.694], [-4.013, 6.018, -5.683], [-4.016, 10.045, -5.684], [0.004, 1.994, -5.692], [0.002, 6.008, -5.686], [-6.021, 6.021, -4.257], [-6.021, 10.034, -4.257], [-2.007, 2.007, -4.257], [-2.007, 6.021, -4.257], [-10.034, 10.034, -4.257], [2.007, 2.007, -4.257], [-6.021, 8.028, -2.838], [-6.021, 12.041, -2.838], [-2.007, 4.014, -2.838], [-2.007, 8.028, -2.838], [-10.034, 12.041, -2.838], [2.007, 4.014, -2.838], [-4.014, 4.014, -1.419], [-4.014, 8.028, -1.419], [0.0, 0.0, -1.419], [0.0, 4.014, -1.419], [-8.028, 8.028, -1.419], [-8.028, 12.041, -1.419], [-4.014, 6.021, 0.0], [-4.014, 10.034, 0.0], [0.0, 2.007, 0.0], [0.0, 6.021, 0.0], [-8.028, 10.034, 0.0], [-8.028, 14.048, 0.0], [-2.007, 2.007, 1.419], [-2.007, 6.021, 1.419], [-10.034, 10.034, 1.419], [2.007, 2.007, 1.419], [-6.021, 6.021, 1.419], [-6.021, 10.034, 1.419], [-2.007, 4.014, 2.838], [-2.007, 8.028, 2.838], [-10.034, 12.041, 2.838], [2.007, 4.014, 2.838], [-6.021, 8.028, 2.838], [-6.021, 12.041, 2.838], [0.0, 0.0, 4.257], [0.0, 4.014, 4.257], [-8.028, 8.028, 4.257], [-8.028, 12.041, 4.257], [-4.014, 4.014, 4.257], [-4.014, 8.028, 4.257], [-0.018, 2.012, 5.693], [-0.009, 6.022, 5.694], [-8.018, 10.033, 5.683], [-8.035, 14.049, 5.687], [-4.004, 6.016, 5.69], [-3.999, 10.031, 5.684], [-6.005, 10.014, 7.084], [-1.993, 10.012, 7.101], [-10.031, 10.027, 7.078], [-2.009, 6.024, 7.121], [1.988, 6.048, 7.115], [1.993, 2.027, 7.088], [-5.971, 8.008, 8.516], [-5.99, 12.029, 8.5], [-2.009, 8.023, 8.564], [-2.044, 4.03, 8.578], [-10.048, 12.045, 8.497], [1.978, 4.03, 8.536], [-4.004, 8.027, 9.993], [-7.973, 7.989, 9.894], [-0.037, 8.051, 10.017], [-8.018, 12.02, 9.859], [-8.039, 16.069, 9.908], [-0.025, 4.044, 9.962], [-3.997, 10.034, 11.498], [-4.044, 6.058, 11.61], [-8.006, 10.007, 11.402], [-8.028, 14.036, 11.443], [-0.018, 6.037, 11.557], [0.003, 2.003, 11.502], [-2.043, 8.072, 12.854], [2.03, 3.991, 12.62], [-10.004, 12.002, 12.552], [-6.018, 12.036, 12.482], [-2.006, 4.014, 12.694], [-6.063, 8.075, 12.798], [-2.824, 8.838, 15.826], [0.177, 1.823, 15.905], [-2.019, 4.021, 15.761], [-4.913, 10.919, 16.487], [-7.854, 13.873, 15.762], [0.279, 5.734, 16.266], [-0.141, 10.165, 16.203], [-9.256, 11.253, 18.714], [-1.526, -0.492, 19.15], [-1.999, 3.997, 19.013], [-6.255, 8.237, 19.352]]}, "structure_relaxed_in_r2scan": {"lattice_angstrom": [[4.014, 4.014, 0.0], [-12.041, 12.041, 0.0], [-1.932, 5.905, 35.337]], "species": ["As", "Sr", "As", "Sr", "Sr", "Sr", "Sr", "Sr", "Sr", "As", "As", "As", "As", "As", "As", "Al", "Al", "Al", "Al", "Al", "Al", "As", "As", "As", "As", "As", "As", "Al", "Al", "Al", "Al", "Al", "Al", "As", "As", "As", "As", "As", "As", "Al", "Al", "Al", "Al", "Al", "Al", "As", "As", "As", "As", "As", "As", "Al", "Al", "Al", "Al", "Al", "Al", "As", "As", "As", "As", "As", "As", "Al", "Al", "Al", "Al", "Al", "Al", "As", "As", "As", "As", "As", "As", "Al", "Al", "Al", "Al", "Al", "Al", "As", "As", "As", "As", "As", "As", "Al", "Al", "Al", "Al", "Al", "Al", "As", "As", "As", "As", "As", "As", "Al", "Al", "Al", "Al", "Al", "Al", "As", "As", "As", "As", "As", "As", "Sr", "Sr", "Sr", "Sr", "Sr", "Sr", "As", "Sr", "As", "Sr", "Sr", "Sr", "Sr", "Sr", "Sr", "Sr", "Sr"], "cartesian_positions_angstrom": [[-9.869, 11.879, -15.833], [-0.165, 2.167, -16.271], [1.753, 4.263, -15.76], [-10.028, 12.032, -12.771], [-5.972, 7.984, -12.753], [-5.974, 11.992, -12.792], [-2.053, 8.066, -12.574], [-2.043, 4.057, -12.688], [1.991, 4.03, -12.729], [-8.013, 14.026, -11.505], [-8.012, 10.014, -11.488], [-4.021, 10.052, -11.391], [-0.005, 2.014, -11.475], [-4.027, 6.031, -11.359], [-0.014, 6.033, -11.439], [-10.03, 10.023, -9.975], [-6.039, 10.039, -9.929], [-10.024, 14.036, -9.971], [-2.023, 10.065, -9.867], [-2.009, 6.019, -9.885], [2.021, 6.02, -9.941], [-6.033, 12.052, -8.528], [-10.032, 12.032, -8.552], [2.015, 4.001, -8.544], [-6.034, 8.056, -8.484], [-2.008, 8.034, -8.49], [-1.998, 3.999, -8.507], [-8.037, 12.048, -7.11], [-4.035, 12.052, -7.09], [-12.034, 12.037, -7.118], [0.017, 4.002, -7.102], [-4.019, 8.033, -7.08], [0.006, 8.024, -7.086], [-8.032, 10.046, -5.679], [-8.029, 14.051, -5.685], [-4.013, 6.02, -5.674], [-4.015, 10.043, -5.673], [0.003, 1.997, -5.684], [0.003, 6.011, -5.68], [-6.021, 6.021, -4.257], [-6.021, 10.034, -4.257], [-2.007, 2.007, -4.257], [-2.007, 6.021, -4.257], [-10.034, 10.034, -4.257], [2.007, 2.007, -4.257], [-6.021, 8.028, -2.838], [-6.021, 12.041, -2.838], [-2.007, 4.014, -2.838], [-2.007, 8.028, -2.838], [-10.034, 12.041, -2.838], [2.007, 4.014, -2.838], [-4.014, 4.014, -1.419], [-4.014, 8.028, -1.419], [0.0, 0.0, -1.419], [0.0, 4.014, -1.419], [-8.028, 8.028, -1.419], [-8.028, 12.041, -1.419], [-4.014, 6.021, 0.0], [-4.014, 10.034, 0.0], [0.0, 2.007, 0.0], [0.0, 6.021, 0.0], [-8.028, 10.034, 0.0], [-8.028, 14.048, 0.0], [-2.007, 2.007, 1.419], [-2.007, 6.021, 1.419], [-10.034, 10.034, 1.419], [2.007, 2.007, 1.419], [-6.021, 6.021, 1.419], [-6.021, 10.034, 1.419], [-2.007, 4.014, 2.838], [-2.007, 8.028, 2.838], [-10.034, 12.041, 2.838], [2.007, 4.014, 2.838], [-6.021, 8.028, 2.838], [-6.021, 12.041, 2.838], [0.0, 0.0, 4.257], [0.0, 4.014, 4.257], [-8.028, 8.028, 4.257], [-8.028, 12.041, 4.257], [-4.014, 4.014, 4.257], [-4.014, 8.028, 4.257], [-0.007, 2.01, 5.682], [-0.001, 6.022, 5.684], [-8.022, 10.034, 5.674], [-8.029, 14.049, 5.676], [-4.004, 6.017, 5.679], [-4.003, 10.032, 5.675], [-6.01, 10.024, 7.086], [-1.995, 10.019, 7.095], [-10.031, 10.03, 7.085], [-2.004, 6.023, 7.111], [2.001, 6.038, 7.11], [2.004, 2.019, 7.093], [-5.987, 8.014, 8.5], [-5.998, 12.033, 8.495], [-2.009, 8.026, 8.536], [-2.019, 4.026, 8.547], [-10.039, 12.043, 8.496], [2.001, 4.024, 8.519], [-4.012, 8.023, 9.957], [-7.988, 8.003, 9.892], [-0.017, 8.042, 9.967], [-8.021, 12.026, 9.873], [-8.026, 16.069, 9.916], [0.002, 4.027, 9.944], [-3.998, 10.038, 11.443], [-4.036, 6.047, 11.496], [-7.999, 10.011, 11.372], [-8.016, 14.036, 11.402], [0.002, 6.03, 11.474], [0.017, 2.005, 11.446], [-2.028, 8.059, 12.783], [2.043, 3.996, 12.726], [-9.998, 12.008, 12.665], [-6.008, 12.031, 12.56], [-1.999, 4.016, 12.703], [-6.042, 8.063, 12.826], [-2.629, 8.598, 15.753], [0.136, 1.84, 16.032], [-2.023, 3.986, 15.744], [-4.716, 10.701, 16.505], [-7.756, 13.799, 15.866], [-0.062, 6.04, 16.256], [-0.174, 10.159, 16.336], [-9.32, 11.322, 18.797], [-1.646, -0.381, 19.102], [-2.005, 3.975, 19.021], [-6.283, 8.265, 19.476]]}}, {"contact_face": "(100)", "contact_strains_percent": [-7.0, -7.0], "area_angstrom2": 64.4, "formula": "Al27As33Sr16", "electron_barrier_eV": 0.6, "hole_barrier_eV": 1.4, "interface_energy_J_per_m2": -1.9, "rough_electron_barriers_at_the_semiconductors_upper_and_lower_faces_from_the_field_in_its_middle_eV": [0.02, 1.17], "depth_of_the_deepest_atom_whose_bonding_differs_from_the_bulks_angstrom": 3.4, "k_mesh": [4, 4, 1], "largest_force_eV_per_angstrom": 0.094, "relaxation_settled": true, "thickest_mixed_layer_angstrom": 4.9, "contact_atoms": 16, "contact_atoms_over_3.6_angstrom_from_the_semiconductors": 1, "structure_from_the_learned_potential": {"lattice_angstrom": [[8.028, 0.0, 0.0], [0.0, 8.028, 0.0], [-3.936, 0.448, 31.744]], "species": ["As", "As", "As", "Al", "As", "As", "Sr", "Sr", "Al", "Al", "As", "As", "As", "As", "Al", "Al", "Al", "Al", "As", "As", "As", "As", "Al", "Al", "Al", "Al", "As", "As", "As", "As", "Al", "Al", "Al", "Al", "As", "As", "As", "As", "Al", "Al", "Al", "Al", "As", "As", "As", "As", "Al", "Al", "Al", "Al", "As", "As", "As", "As", "Al", "Al", "Al", "Al", "Sr", "Sr", "As", "As", "As", "As", "Sr", "Sr", "Sr", "Sr", "Sr", "Sr", "Sr", "Sr", "Sr", "Sr", "Sr", "Sr"], "cartesian_positions_angstrom": [[6.278, 2.33, -15.251], [2.092, 2.135, -13.272], [6.087, 1.789, -12.694], [5.974, 7.115, -12.341], [0.03, 6.388, -11.252], [3.976, 6.215, -11.276], [3.974, 1.821, -10.222], [0.036, 1.72, -10.18], [2.015, 6.181, -9.705], [6.015, 6.011, -9.705], [6.008, 0.072, -8.484], [2.026, 0.164, -8.401], [1.996, 3.945, -8.714], [6.031, 3.834, -8.656], [8.001, 8.025, -7.019], [4.046, 8.024, -7.004], [4.012, 4.012, -7.185], [0.004, 4.004, -7.175], [4.014, 5.98, -5.682], [4.008, 2.046, -5.667], [8.029, 5.981, -5.688], [8.031, 2.037, -5.667], [6.021, 2.007, -4.257], [6.021, 6.021, -4.257], [2.007, 2.007, -4.257], [2.007, 6.021, -4.257], [6.021, 4.014, -2.838], [6.021, 0.0, -2.838], [2.007, 4.014, -2.838], [2.007, 0.0, -2.838], [0.0, 0.0, -1.419], [0.0, 4.014, -1.419], [4.014, 0.0, -1.419], [4.014, 4.014, -1.419], [0.0, 2.007, 0.0], [0.0, 6.021, 0.0], [4.014, 2.007, 0.0], [4.014, 6.021, 0.0], [2.007, 6.021, 1.419], [2.007, 2.007, 1.419], [6.021, 6.021, 1.419], [6.021, 2.007, 1.419], [2.007, 0.0, 2.838], [2.007, 4.014, 2.838], [6.021, 0.0, 2.838], [6.021, 4.014, 2.838], [4.014, 4.014, 4.257], [4.014, 0.0, 4.257], [8.028, 4.014, 4.257], [8.028, 0.0, 4.257], [4.015, 6.07, 5.732], [4.012, 1.96, 5.728], [8.019, 6.066, 5.736], [8.028, 1.961, 5.728], [2.007, 1.295, 7.159], [6.02, 1.294, 7.151], [6.017, 6.744, 7.166], [2.004, 6.738, 7.157], [4.014, 4.018, 7.914], [-0.004, 4.017, 7.918], [6.02, 5.829, 9.511], [1.997, 5.81, 9.462], [2.005, 2.22, 9.487], [6.013, 2.217, 9.447], [-0.026, 4.002, 11.166], [0.008, 0.009, 9.894], [4.016, 4.02, 11.208], [3.998, 0.006, 9.902], [5.796, 3.093, 15.185], [6.046, 6.962, 13.856], [2.051, 1.278, 13.853], [2.012, 5.343, 14.77], [4.273, 0.461, 17.607], [4.08, 4.641, 18.406], [0.11, 0.611, 17.348], [0.252, 4.647, 18.215]]}, "structure_relaxed_in_r2scan": {"lattice_angstrom": [[8.028, 0.0, 0.0], [0.0, 8.028, 0.0], [-3.952, 0.392, 31.793]], "species": ["As", "As", "As", "Al", "As", "As", "Sr", "Sr", "Al", "Al", "As", "As", "As", "As", "Al", "Al", "Al", "Al", "As", "As", "As", "As", "Al", "Al", "Al", "Al", "As", "As", "As", "As", "Al", "Al", "Al", "Al", "As", "As", "As", "As", "Al", "Al", "Al", "Al", "As", "As", "As", "As", "Al", "Al", "Al", "Al", "As", "As", "As", "As", "Al", "Al", "Al", "Al", "Sr", "Sr", "As", "As", "As", "As", "Sr", "Sr", "Sr", "Sr", "Sr", "Sr", "Sr", "Sr", "Sr", "Sr", "Sr", "Sr"], "cartesian_positions_angstrom": [[6.206, 2.362, -15.126], [2.074, 2.12, -13.21], [6.078, 1.755, -12.668], [6.03, 7.061, -12.361], [0.05, 6.388, -11.243], [3.967, 6.381, -11.294], [3.945, 1.688, -10.288], [0.067, 1.691, -10.234], [2.024, 6.163, -9.696], [6.018, 6.03, -9.723], [6.017, 0.08, -8.47], [2.018, 0.141, -8.385], [2.014, 3.921, -8.712], [6.019, 3.836, -8.686], [8.005, 8.025, -7.012], [4.044, 8.03, -7.002], [4.019, 4.005, -7.204], [0.001, 4.009, -7.207], [4.016, 5.973, -5.68], [4.015, 2.051, -5.661], [8.025, 5.974, -5.681], [8.027, 2.048, -5.667], [6.021, 2.007, -4.257], [6.021, 6.021, -4.257], [2.007, 2.007, -4.257], [2.007, 6.021, -4.257], [6.021, 4.014, -2.838], [6.021, 0.0, -2.838], [2.007, 4.014, -2.838], [2.007, 0.0, -2.838], [0.0, 0.0, -1.419], [0.0, 4.014, -1.419], [4.014, 0.0, -1.419], [4.014, 4.014, -1.419], [0.0, 2.007, 0.0], [0.0, 6.021, 0.0], [4.014, 2.007, 0.0], [4.014, 6.021, 0.0], [2.007, 6.021, 1.419], [2.007, 2.007, 1.419], [6.021, 6.021, 1.419], [6.021, 2.007, 1.419], [2.007, 0.0, 2.838], [2.007, 4.014, 2.838], [6.021, 0.0, 2.838], [6.021, 4.014, 2.838], [4.014, 4.014, 4.257], [4.014, 0.0, 4.257], [8.028, 4.014, 4.257], [8.028, 0.0, 4.257], [4.015, 6.056, 5.708], [4.011, 1.971, 5.71], [8.029, 6.057, 5.708], [8.031, 1.971, 5.71], [2.008, 1.292, 7.139], [6.021, 1.296, 7.125], [6.022, 6.737, 7.127], [2.009, 6.731, 7.132], [4.015, 4.015, 7.937], [0.004, 4.016, 7.939], [6.024, 5.832, 9.446], [2.009, 5.819, 9.427], [2.009, 2.206, 9.46], [6.023, 2.203, 9.42], [-0.022, 4.015, 11.214], [0.009, -0.002, 9.954], [4.033, 4.024, 11.207], [4.01, -0.0, 9.967], [5.922, 3.149, 15.308], [6.02, 7.008, 13.917], [2.017, 1.355, 13.9], [2.016, 5.364, 14.863], [4.246, 0.426, 17.589], [4.083, 4.607, 18.426], [0.039, 0.504, 17.453], [0.23, 4.573, 18.378]]}}, {"contact_face": "(100)", "contact_strains_percent": [-7.0, -7.0], "area_angstrom2": 80.6, "formula": "Al40As48Sr25", "electron_barrier_eV": 0.78, "hole_barrier_eV": 1.21, "interface_energy_J_per_m2": -1.85, "rough_electron_barriers_at_the_semiconductors_upper_and_lower_faces_from_the_field_in_its_middle_eV": [0.99, 0.56], "k_mesh": [4, 4, 1], "largest_force_eV_per_angstrom": 0.16, "relaxation_settled": true, "thickest_mixed_layer_angstrom": 2.5, "contact_atoms": 25, "contact_atoms_over_3.6_angstrom_from_the_semiconductors": 5, "structure_from_the_learned_potential": {"lattice_angstrom": [[4.014, 8.028, 0.0], [-8.028, 4.014, 0.0], [-0.276, -4.675, 39.612]], "species": ["As", "As", "Sr", "Sr", "Sr", "Sr", "Sr", "As", "As", "As", "As", "Al", "Al", "Al", "Al", "Al", "As", "As", "As", "As", "As", "Al", "Al", "Al", "Al", "Al", "As", "As", "As", "As", "As", "Al", "Al", "Al", "Al", "Al", "As", "As", "As", "As", "As", "Al", "Al", "Al", "Al", "Al", "As", "As", "As", "As", "As", "Al", "Al", "Al", "Al", "Al", "As", "As", "As", "As", "As", "Al", "Al", "Al", "Al", "Al", "As", "As", "As", "As", "As", "Al", "Al", "Al", "Al", "Al", "As", "As", "As", "As", "As", "Al", "Al", "Al", "Al", "Al", "As", "As", "As", "As", "As", "Sr", "Sr", "Sr", "Sr", "Sr", "As", "As", "Sr", "Sr", "Sr", "Sr", "Sr", "Sr", "Sr", "Sr", "Sr", "Sr", "Sr", "Sr", "Sr", "Sr", "Sr"], "cartesian_positions_angstrom": [[-3.038, 1.656, -15.223], [-4.182, 10.166, -14.626], [-1.943, 8.077, -12.921], [-5.958, 3.988, -12.794], [2.009, 4.094, -12.695], [1.98, 8.023, -12.637], [-2.045, 3.892, -12.651], [-3.976, 6.14, -11.532], [0.03, 6.0, -11.554], [0.013, 1.892, -11.486], [-0.161, 10.033, -11.354], [-1.952, 6.073, -9.997], [2.468, 6.011, -9.922], [-5.994, 6.015, -9.952], [-2.299, 10.027, -9.889], [-2.086, 1.98, -9.892], [-2.005, 4.046, -8.572], [-6.009, 8.026, -8.547], [-6.041, 4.029, -8.515], [2.014, 7.995, -8.515], [-2.028, 8.012, -8.505], [-0.001, 4.032, -7.127], [-4.01, 4.007, -7.117], [-0.008, 8.016, -7.102], [-4.025, 7.994, -7.078], [-0.002, 0.032, -7.072], [0.007, 10.03, -5.697], [-4.017, 5.996, -5.675], [-4.014, 10.032, -5.692], [-0.0, 2.037, -5.683], [-0.003, 6.018, -5.688], [2.007, 6.021, -4.257], [-2.007, 2.007, -4.257], [-2.007, 6.021, -4.257], [-2.007, 10.034, -4.257], [-6.021, 6.021, -4.257], [2.007, 8.028, -2.838], [-2.007, 4.014, -2.838], [-2.007, 8.028, -2.838], [-6.021, 4.014, -2.838], [2.007, 4.014, -2.838], [-4.014, 8.028, -1.419], [4.014, 8.028, -1.419], [0.0, 4.014, -1.419], [0.0, 8.028, -1.419], [-4.014, 4.014, -1.419], [-4.014, 10.034, 0.0], [0.0, 2.007, 0.0], [0.0, 6.021, 0.0], [-4.014, 2.007, 0.0], [-4.014, 6.021, 0.0], [-2.007, 6.021, 1.419], [-2.007, 10.034, 1.419], [-6.021, 6.021, 1.419], [2.007, 6.021, 1.419], [-2.007, 2.007, 1.419], [-2.007, 8.028, 2.838], [-6.021, 4.014, 2.838], [2.007, 4.014, 2.838], [2.007, 8.028, 2.838], [-2.007, 4.014, 2.838], [0.0, 4.014, 4.257], [0.0, 8.028, 4.257], [-4.014, 4.014, 4.257], [-4.014, 8.028, 4.257], [0.0, 0.0, 4.257], [0.001, 6.02, 5.678], [-4.005, 2.01, 5.681], [-4.01, 6.021, 5.688], [-4.02, 10.034, 5.688], [-0.004, 2.002, 5.682], [-2.002, 10.031, 7.085], [-6.026, 6.028, 7.093], [-1.998, 6.008, 7.102], [1.996, 6.034, 7.107], [-2.004, 2.003, 7.109], [-6.022, 4.012, 8.509], [-1.97, 8.025, 8.505], [1.98, 4.022, 8.514], [-1.997, 4.0, 8.543], [1.992, 8.036, 8.559], [-4.001, 8.036, 9.862], [-4.024, 4.004, 9.932], [-4.001, 12.038, 9.938], [0.002, 4.032, 9.982], [-0.014, 8.025, 10.0], [-4.016, 6.044, 11.352], [-3.992, 9.999, 11.398], [-0.013, 2.042, 11.538], [-0.019, 10.026, 11.566], [-0.003, 6.018, 11.565], [2.104, 7.971, 12.726], [-5.928, 7.992, 12.745], [-2.108, 4.062, 12.736], [-2.067, 8.01, 12.799], [-6.054, 4.07, 12.759], [-4.586, 5.81, 15.232], [3.95, 7.127, 15.328], [-4.356, 8.471, 16.722], [1.289, 7.607, 16.769], [-5.17, 2.939, 16.468], [0.46, 2.01, 16.219], [-1.987, 5.313, 16.771], [4.097, 7.3, 19.874], [-2.32, 2.459, 19.856], [-4.762, 5.701, 19.791], [0.849, 4.842, 20.057], [-1.544, 8.161, 19.917], [0.55, 2.048, 23.423], [-2.002, 5.343, 23.044], [-4.397, 8.511, 23.497], [1.225, 7.695, 22.997], [-5.061, 2.966, 23.108]]}, "structure_relaxed_in_r2scan": {"lattice_angstrom": [[4.014, 8.028, 0.0], [-8.028, 4.014, 0.0], [-0.274, -4.656, 39.764]], "species": ["As", "As", "Sr", "Sr", "Sr", "Sr", "Sr", "As", "As", "As", "As", "Al", "Al", "Al", "Al", "Al", "As", "As", "As", "As", "As", "Al", "Al", "Al", "Al", "Al", "As", "As", "As", "As", "As", "Al", "Al", "Al", "Al", "Al", "As", "As", "As", "As", "As", "Al", "Al", "Al", "Al", "Al", "As", "As", "As", "As", "As", "Al", "Al", "Al", "Al", "Al", "As", "As", "As", "As", "As", "Al", "Al", "Al", "Al", "Al", "As", "As", "As", "As", "As", "Al", "Al", "Al", "Al", "Al", "As", "As", "As", "As", "As", "Al", "Al", "Al", "Al", "Al", "As", "As", "As", "As", "As", "Sr", "Sr", "Sr", "Sr", "Sr", "As", "As", "Sr", "Sr", "Sr", "Sr", "Sr", "Sr", "Sr", "Sr", "Sr", "Sr", "Sr", "Sr", "Sr", "Sr", "Sr"], "cartesian_positions_angstrom": [[-2.95, 1.674, -15.175], [-4.141, 10.158, -14.628], [-1.92, 8.071, -12.936], [-5.996, 3.957, -12.774], [2.03, 4.112, -12.72], [2.031, 7.995, -12.667], [-2.032, 3.889, -12.776], [-3.986, 6.123, -11.516], [-0.003, 6.0, -11.481], [0.02, 1.92, -11.452], [-0.075, 10.031, -11.366], [-1.995, 6.049, -9.983], [2.109, 6.014, -9.929], [-5.993, 6.021, -9.957], [-2.043, 10.019, -9.852], [-2.034, 2.006, -9.903], [-2.01, 4.041, -8.542], [-6.019, 8.018, -8.526], [-6.033, 4.035, -8.509], [2.004, 8.022, -8.513], [-2.03, 7.998, -8.491], [-0.008, 4.023, -7.113], [-4.012, 4.01, -7.106], [-0.007, 8.024, -7.095], [-4.03, 8.011, -7.08], [-0.006, 0.019, -7.085], [0.002, 10.035, -5.683], [-4.015, 6.006, -5.671], [-4.014, 10.036, -5.683], [-0.004, 2.024, -5.677], [0.001, 6.018, -5.68], [2.007, 6.021, -4.257], [-2.007, 2.007, -4.257], [-2.007, 6.021, -4.257], [-2.007, 10.034, -4.257], [-6.021, 6.021, -4.257], [2.007, 8.028, -2.838], [-2.007, 4.014, -2.838], [-2.007, 8.028, -2.838], [-6.021, 4.014, -2.838], [2.007, 4.014, -2.838], [-4.014, 8.028, -1.419], [4.014, 8.028, -1.419], [0.0, 4.014, -1.419], [0.0, 8.028, -1.419], [-4.014, 4.014, -1.419], [-4.014, 10.034, 0.0], [0.0, 2.007, 0.0], [0.0, 6.021, 0.0], [-4.014, 2.007, 0.0], [-4.014, 6.021, 0.0], [-2.007, 6.021, 1.419], [-2.007, 10.034, 1.419], [-6.021, 6.021, 1.419], [2.007, 6.021, 1.419], [-2.007, 2.007, 1.419], [-2.007, 8.028, 2.838], [-6.021, 4.014, 2.838], [2.007, 4.014, 2.838], [2.007, 8.028, 2.838], [-2.007, 4.014, 2.838], [0.0, 4.014, 4.257], [0.0, 8.028, 4.257], [-4.014, 4.014, 4.257], [-4.014, 8.028, 4.257], [0.0, 0.0, 4.257], [-0.014, 6.023, 5.669], [-4.02, 2.012, 5.673], [-4.025, 6.023, 5.68], [-4.033, 10.035, 5.68], [-0.015, 2.003, 5.672], [-2.018, 10.039, 7.091], [-6.042, 6.029, 7.098], [-2.015, 6.021, 7.103], [1.979, 6.035, 7.104], [-2.019, 2.01, 7.105], [-6.057, 4.017, 8.509], [-2.003, 8.036, 8.5], [1.949, 4.028, 8.5], [-2.019, 4.012, 8.521], [1.964, 8.042, 8.535], [-4.043, 8.05, 9.859], [-4.047, 4.022, 9.912], [-4.049, 12.04, 9.933], [-0.03, 4.037, 9.972], [-0.036, 8.044, 9.985], [-4.053, 6.062, 11.32], [-4.05, 10.012, 11.379], [-0.058, 2.047, 11.483], [-0.043, 10.041, 11.5], [-0.034, 6.04, 11.514], [2.054, 8.009, 12.79], [-6.011, 8.004, 12.794], [-2.155, 4.098, 12.737], [-2.118, 8.039, 12.788], [-6.082, 4.076, 12.737], [-4.451, 5.769, 15.1], [4.052, 7.103, 15.244], [-4.236, 8.432, 16.661], [1.47, 7.62, 16.803], [-5.065, 2.892, 16.395], [0.629, 1.949, 16.31], [-1.87, 5.279, 16.67], [4.209, 7.31, 19.962], [-2.234, 2.477, 19.902], [-4.686, 5.686, 19.838], [0.966, 4.823, 20.002], [-1.488, 8.136, 19.969], [0.651, 2.113, 23.46], [-1.919, 5.32, 23.174], [-4.337, 8.461, 23.563], [1.33, 7.654, 23.058], [-4.968, 3.018, 23.224]]}}], "notes_on_the_results": {"notes": ["in cells 1, 2, 3 and 4 the two interfaces together are rich in the semiconductor's anions, as the search could choose among a face's endings and add atoms; a real contact with fewer to draw on could have another barrier", "at electron barriers under 0.04 eV the Fermi level is inside r²SCAN's own conduction band, whose electrons may hold the barrier up", "in all of its cells the two crystals have mixed, so the interface isn't abrupt: the barrier there is that of the mixed layer found, and not of the contact's own crystal and face, and the interface energy includes the heat of that reaction, as far as this thin cell and short search let it go", "the search could add or remove atoms at the chemical potentials given, as if from a reservoir, and the interface energy includes what that gained; had the two crystals been their only source, with pure elements left over, the same cells would give −1.40 J/m², or less if those elements reacted in turn", "in cells 1, 2 and 3 the thin contact has sheared, changed its structure or lost its order, as most atoms in its middle have left its crystal's sites, and the interface energy includes what that gained"]}, "run_times": ["structure search with the learned potential PET-MAD, 6 runs (76 to 130 atoms): 281 to 623 s each on 16 vCPUs (AMD EPYC, Intel Xeon).", "r²SCAN relaxation in our DFT code, 4 runs (76 to 130 atoms): 65 to 279 s each on 16 vCPUs (AMD EPYC, Intel Xeon).", "r²SCAN single point in our DFT code (130 atoms): 340 s on 16 vCPUs (AMD EPYC).", "r²SCAN single point in our DFT code, 3 runs (76 to 128 atoms): 52 to 155 s each on 16 vCPUs (AMD EPYC).", "structure search with the learned potential PET-MAD (128 atoms): 559 s on 16 vCPUs (AMD EPYC)."]}